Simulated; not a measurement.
{"formula": "LaYO2Te", "space_group": "I4mm", "property": "Seebeck coefficient against doping and temperature", "of": {"carriers": "holes"}, "method": {"name": "Boltzmann equation at a constant relaxation time, on HSE06's bands with spin–orbit coupling, as our own script fitted them to its levels and r²SCAN's", "program": "The DFT code and BoltzTraP2 26.3.1", "known_error": "In our only tests with gaps over 1 eV in r²SCAN, on three oxides and TiCoSb, whose gaps reach 2.2 eV, it fell short of all 14 measured coefficients, typically by a third."}, "notes": ["BoltzTraP2 interpolated the bands from 417 k-points that symmetry leaves distinct, and misses further points near the edges by about 1 meV.", "Each mass is that of one parabolic band with as many holes and the same conductivity or Seebeck coefficient.", "The values without an axis are for grains of all orientations side by side.", "While one sign of carrier conducts, the coefficient depends on how the relaxation time changes with energy, and not on its length. The second set of values has scattering in proportion to the density of states, which in doped crystals missed measurements by more, nearly always falling short, and sometimes had the wrong sign.", "The highest power factor is sought among the dopings of 10¹⁷ to 10²¹ per cm³ that give the coefficient the carriers' own sign, and leave the Fermi level within 0.5 eV of the gap.", "Doping only moves the Fermi level in the static crystal's bands, which is crude at 10²¹ per cm³. Phonon drag and polarons are left out, and whether the crystal can be so doped or so heated isn't calculated.", "The remaining notes are on the crystal's structure and ground state.", "The gap in r²SCAN is typically 20 to 30% too narrow, by our tests."], "values": {"net_doping_per_cm3": [1e+18, 1e+19, 1e+20, 1e+21], "seebeck_coefficient_microvolt_per_K": {"300 K": [644, 446, 253, 84], "600 K": [722, 524, 326, 137], "900 K": [759, 561, 363, 167]}, "seebeck_coefficient_with_scattering_by_density_of_states_microvolt_per_K": {"300 K": [552, 358, 191, 68], "600 K": [682, 484, 292, 125], "900 K": [742, 544, 348, 166]}, "seebeck_coefficient_by_axis_microvolt_per_K": {"a": {"300 K": [645, 448, 254, 85], "600 K": [723, 525, 327, 138], "900 K": [761, 562, 364, 169]}, "c": {"300 K": [623, 426, 234, 72], "600 K": [697, 498, 301, 108], "900 K": [725, 526, 328, 126]}}, "conductivity_over_relaxation_time_1e18_per_ohm_m_s": {"300 K": [0.055, 0.55, 5.4, 51], "600 K": [0.051, 0.51, 5.1, 48], "900 K": [0.048, 0.48, 4.8, 46]}, "conductivity_over_relaxation_time_by_axis_1e18_per_ohm_m_s": {"a": {"300 K": [0.078, 0.78, 7.8, 73], "600 K": [0.074, 0.74, 7.3, 70], "900 K": [0.07, 0.7, 7.0, 67]}, "c": {"300 K": [0.0078, 0.077, 0.74, 5.8], "600 K": [0.0061, 0.061, 0.59, 5.0], "900 K": [0.005, 0.05, 0.49, 4.2]}}, "fermi_level_below_the_valence_band_top_eV": {"300 K": [-0.11, -0.05, 0.01, 0.12], "600 K": [-0.3, -0.18, -0.06, 0.1], "900 K": [-0.5, -0.32, -0.14, 0.08]}, "conductivity_mass_in_electron_masses": {"300 K": [0.51, 0.51, 0.52, 0.55], "600 K": [0.55, 0.55, 0.55, 0.58], "900 K": [0.58, 0.58, 0.58, 0.61]}, "seebeck_mass_in_electron_masses": {"300 K": [3.2, 3.2, 3.2, 3.0], "600 K": [2.9, 2.9, 2.9, 2.7], "900 K": [2.6, 2.6, 2.6, 2.4]}, "highest_power_factor_over_relaxation_time_1e10_W_per_m_K2_s": {"300 K": 45, "600 K": 94, "900 K": 130}, "doping_at_that_power_factor_per_cm3": {"300 K": 4e+20, "600 K": 7e+20, "900 K": 9e+20}, "seebeck_coefficient_at_that_power_factor_microvolt_per_K": {"300 K": 152, "600 K": 167, "900 K": 174}, "gap_of_these_bands_eV": 2.2}, "structure": {"cell": {"a": 4.024, "c": 12.85}, "sites": [["La", "2a", 0, 0, 0], ["Y", "2a", 0, 0, 0.3224], ["O", "4b", 0, 0.5, 0.4023], ["Te", "2a", 0, 0, 0.6629]], "relaxed_in": "r²SCAN", "starting_structure": "a calculated one from the Alexandria database"}, "ground_state": {"method": "r²SCAN", "program": "dft", "energy_above_hull_meV_per_atom": 21, "magnetic_order": "none"}, "notes_on_the_results": {"notes": ["The bands are r²SCAN's, corrected by a fit to HSE06's own levels at 59 k-points. Near the edges the fit misses a point that is left out of it by about 1 meV, on average.", "The bands have a gap of 2.20 eV, against a gap of 1.94 eV in r²SCAN with spin–orbit coupling. HSE06 places f bands only roughly, so these results would be unreliable if the narrow f bands of La lay near a band edge, which this calculation doesn't tell.", "Within 0.3 eV of their top, the valence bands have maxima at Γ (one valley) and at a point near k = (0.39, 0, 0.01) (4 valleys, 0.01 eV lower). Here k is in the reciprocal axes of the conventional cell. Valleys with a barrier of under 15 meV between them count as one."]}, "run_times": {"this_property": ["r²SCAN+SOC single point with band energies, 3 runs (5 atoms, 100 k-points): from 24 s (bands at 12 k-points) to 38 s (bands at 48 k-points) on 4 vCPUs (Intel Xeon), summing to 91 s.", "r²SCAN+SOC single point with band energies, 3 runs (5 atoms, 100 k-points): from 14 s (bands at 175 k-points) to 16 s (bands at 120 k-points) on 16 vCPUs (Intel Xeon), summing to 45 s.", "Gaussian-process model of a hybrid's correction to the bands, 3 runs: 1 to 2 s each on 4 vCPUs (AMD EPYC), summing to 4 s.", "HSE06+SOC single point with band energies, 2 runs (5 atoms, 75 k-points, light settings): 47 s (bands at 27 k-points) and 53 s (bands at 20 k-points) on 16 vCPUs.", "BoltzTraP2, band interpolation and Boltzmann transport (5 atoms, 8 bands, 417 irreducible k-points): 5 s on 4 vCPUs (AMD EPYC).", "BoltzTraP2, band interpolation and search for valleys (5 atoms, 8 bands, 417 irreducible k-points): 3 s on 4 vCPUs (AMD EPYC).", "Together these used 46 vCPU-minutes."]}}